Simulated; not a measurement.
{"formula": "La2Ni4ZnGe3", "space_group": "P-4m2", "property": "orbital make-up of the electronic states", "method": {"name": "r²SCAN, with Löwdin's projections of the states", "program": "our DFT code", "known_error": "In our tests on 61 crystals, our DFT code and VASP agreed within 0.05 eV on a centre and 1 point on a share nine times in ten, but another choice of orbitals often changes a share by 10 to 60% of itself, and typically moves a centre by 0.1 eV, or by 0.3 for an early metal's d and 0.7 for a metal's p."}, "notes": ["Our DFT code projects the states on free atoms' orbitals, made orthogonal by Löwdin's method, and our own script averages over energy, so counts and shares are approximate.", "A shell's centre is the mean energy of the middle 80% of its filled states, over all its element's atoms, and its marks are the means around their 10% and 90% points. Its count includes its share of the bonds, so a formally empty shell has one too.", "In our tests against measurement (in arXiv:1505.05245 and arXiv:2007.11150), r²SCAN put the d states of Zn and Cd 1.6 to 3.2 eV too high.", "Energies are from the Fermi level, and states are counted down to −12 eV, or −17 for La 5d, Zn 3d, Ge 4s and Ge 4p. A shell may have gaps between its marks, so its centre is a mean and needn't be a level. Weight in a distant band can pull a mark far out, and the centre too.", "Densities of states are of both spins, and are converged to about 5%, except beside narrow peaks and in dips. Those at the Fermi level are averaged over about 0.1 eV, so beside a steep edge they take in its tail.", "The rest of the states lies in shells that aren't named, such as most elements' outer s, or in no orbital, as between the atoms. Most metals' empty p shells aren't projected on, so their neighbours' counts and shares take in part of that weight.", "The d shell of La is wide enough to take in part of the neighbours' states, so its weight in the filled states and at the Fermi level can be too high.", "The f shell of La is empty in the free atom, so its count is mixed in from other states, and its weight in the filled states and at the Fermi level depends much on the projection."], "values": {"filled_shells": {"La 5d": {"electrons_per_atom": 2.3, "centre_eV": -2.73, "lower_mark_eV": -7.9, "upper_mark_eV": -0.3}, "La 4f": {"electrons_per_atom": 0.2, "centre_eV": -1.82, "lower_mark_eV": -4.9, "upper_mark_eV": -0.3}, "Ni 3d": {"electrons_per_atom": 8.9, "centre_eV": -1.88, "lower_mark_eV": -3.2, "upper_mark_eV": -0.9}, "Zn 3d": {"electrons_per_atom": 9.9, "centre_eV": -7.46, "lower_mark_eV": -7.5, "upper_mark_eV": -7.3}, "Ge 4s": {"electrons_per_atom": 1.4, "centre_eV": -8.92, "lower_mark_eV": -9.9, "upper_mark_eV": -4.9}, "Ge 4p": {"electrons_per_atom": 3.2, "centre_eV": -3.07, "lower_mark_eV": -5.9, "upper_mark_eV": -0.6}}, "states_at_the_fermi_level_per_eV_per_atom": 0.6, "mean_states_per_eV_per_atom_in_ranges_from_the_fermi_level": {"−1.5 to 0 eV": 0.87, "−0.3 to 0 eV": 0.66, "0 to 0.3 eV": 0.7, "0 to 1.5 eV": 0.45}, "shares_at_the_fermi_level_percent": {"Ni 3d": 41, "Ge 4p": 23, "La 5d": 22, "La 4f": 3, "Ge 4s": 2, "the rest": 10}, "states_at_the_fermi_level_per_eV_per_atom_of_its_element": {"La 5d": 0.66, "La 4f": 0.077, "Ni 3d": 0.61, "Zn 3d": 0.012, "Ge 4s": 0.032, "Ge 4p": 0.45}}, "structure": {"cell": {"a": 4.198, "c": 9.665}, "sites": [["La", "2g", 0, 0.5, 0.2477], ["Ni", "1a", 0, 0, 0], ["Ni", "1b", 0.5, 0.5, 0], ["Ni", "2g", 0, 0.5, 0.6258], ["Zn", "1c", 0.5, 0.5, 0.5], ["Ge", "1d", 0, 0, 0.5], ["Ge", "2g", 0, 0.5, 0.876]], "relaxed_in": "r²SCAN", "starting_structure": "a calculated one from the Alexandria database"}, "ground_state": {"method": "r²SCAN", "program": "our DFT code", "energy_above_hull_meV_per_atom": 0, "magnetic_order": "none"}, "notes_on_the_results": {"notes": ["Within 1.5 eV of the Fermi level the density of states, per eV and atom and averaged over about 0.1 eV, is highest (2.60) at the lower end of that range. Within 1.5 eV of the Fermi level it is lowest (0.30) at the upper end of that range."]}, "run_times": {"this_property": ["Our DFT code, r²SCAN single point with density of states (10 atoms, 324 k-points, 1,792-point k-mesh for the density of states): 36 s on 16 vCPUs (AMD EPYC)."]}}